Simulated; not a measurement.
{"formula": "IrTa(PO4)3", "space_group": "P1", "property": "electric field gradients and quadrupole couplings", "method": {"name": "r²SCAN", "program": "dft", "known_error": "These runs use the DFT code's usual PAW data, as the ground state did."}, "notes": ["The gradients are for atoms at rest. Vzz is the tensor's principal value of largest size. A coupling is the size of eQVzz/h, for the isotope's tabulated quadrupole moment Q (Stone, IAEA, INDC(NDS)-0833, 2021). A site's number counts its element's sites in the structure's order.", "Spin–orbit coupling is left out, which can move the gradients at and beside Ir and Ta. In our tests it moved some heavy elements' by next to nothing, and Bi's in Bi₂Se₃ by over half.", "The gradients are those of the magnetic state, whose order, uneven filling of the orbitals or slight distortion can give a site a gradient or an asymmetry that the structure's symmetry forbids. Where it makes a site's atoms differ, the largest is given. An NQR line leaves out the hyperfine field of that order, which would split it.", "The gradient at Ir depends on how its open d shell is filled, which spin–orbit coupling, left out here, can change. In our tests on four salts of Fe with nearly degenerate d orbitals, the splittings were mostly 1.6 to 3 times too large.", "The remaining notes are on the crystal's structure and ground state.", "The magnetic orders were compared without spin–orbit coupling, which is strong on Ir, and can change which is lowest.", "r²SCAN can choose the wrong magnetic order, or give one to a crystal that really has none."], "caution": "The crystal's structure or ground state is in some doubt; see the notes after the results.", "values": {"sites": {"Ir1": {"Vzz_1e21_V_per_m2": 36.0, "asymmetry": 0.63, "Vzz_axis": "at 54° to its shortest bond (to O)", "isotope": "191Ir", "quadrupole_coupling_size_MHz": 709, "highest_NQR_line_MHz": 377}, "Ir2": {"Vzz_1e21_V_per_m2": -35.9, "asymmetry": 0.48, "Vzz_axis": "at 74° to its shortest bond (to O)", "isotope": "191Ir", "quadrupole_coupling_size_MHz": 709, "highest_NQR_line_MHz": 368}, "Ta1": {"Vzz_1e21_V_per_m2": 2.11, "asymmetry": 0.47, "isotope": "181Ta", "quadrupole_coupling_size_MHz": 161, "highest_NQR_line_MHz": 33.8}, "Ta2": {"Vzz_1e21_V_per_m2": 7.17, "asymmetry": 0.14, "isotope": "181Ta", "quadrupole_coupling_size_MHz": 550, "highest_NQR_line_MHz": 118}, "P1": {"Vzz_1e21_V_per_m2": -2.56, "asymmetry": 0.28}, "P2": {"Vzz_1e21_V_per_m2": -2.09, "asymmetry": 0.3}, "P3": {"Vzz_1e21_V_per_m2": -2.02, "asymmetry": 0.29}, "P4": {"Vzz_1e21_V_per_m2": -1.88, "asymmetry": 0.16}, "P5": {"Vzz_1e21_V_per_m2": -2.01, "asymmetry": 0.33}, "P6": {"Vzz_1e21_V_per_m2": -2.07, "asymmetry": 0.15}, "O1": {"Vzz_1e21_V_per_m2": 9.18, "asymmetry": 0.12, "isotope": "17O", "quadrupole_coupling_size_MHz": 5.69, "highest_NQR_line_MHz": 1.7}, "O2": {"Vzz_1e21_V_per_m2": 11.9, "asymmetry": 0.24, "isotope": "17O", "quadrupole_coupling_size_MHz": 7.4, "highest_NQR_line_MHz": 2.19}, "O3": {"Vzz_1e21_V_per_m2": 9.73, "asymmetry": 0.13, "isotope": "17O", "quadrupole_coupling_size_MHz": 6.02, "highest_NQR_line_MHz": 1.8}, "O4": {"Vzz_1e21_V_per_m2": 12.3, "asymmetry": 0.35, "isotope": "17O", "quadrupole_coupling_size_MHz": 7.62, "highest_NQR_line_MHz": 2.23}, "O5": {"Vzz_1e21_V_per_m2": 12.2, "asymmetry": 0.36, "isotope": "17O", "quadrupole_coupling_size_MHz": 7.58, "highest_NQR_line_MHz": 2.22}, "O6": {"Vzz_1e21_V_per_m2": 9.27, "asymmetry": 0.17, "isotope": "17O", "quadrupole_coupling_size_MHz": 5.74, "highest_NQR_line_MHz": 1.71}, "O7": {"Vzz_1e21_V_per_m2": 12.5, "asymmetry": 0.46, "isotope": "17O", "quadrupole_coupling_size_MHz": 7.75, "highest_NQR_line_MHz": 2.24}, "O8": {"Vzz_1e21_V_per_m2": 12.3, "asymmetry": 0.21, "isotope": "17O", "quadrupole_coupling_size_MHz": 7.64, "highest_NQR_line_MHz": 2.27}, "O9": {"Vzz_1e21_V_per_m2": 9.7, "asymmetry": 0.13, "isotope": "17O", "quadrupole_coupling_size_MHz": 6.01, "highest_NQR_line_MHz": 1.8}, "O10": {"Vzz_1e21_V_per_m2": 12.6, "asymmetry": 0.56, "isotope": "17O", "quadrupole_coupling_size_MHz": 7.81, "highest_NQR_line_MHz": 2.22}, "O11": {"Vzz_1e21_V_per_m2": 9.32, "asymmetry": 0.14, "isotope": "17O", "quadrupole_coupling_size_MHz": 5.77, "highest_NQR_line_MHz": 1.72}, "O12": {"Vzz_1e21_V_per_m2": 9.5, "asymmetry": 0.11, "isotope": "17O", "quadrupole_coupling_size_MHz": 5.88, "highest_NQR_line_MHz": 1.76}, "O13": {"Vzz_1e21_V_per_m2": 9.54, "asymmetry": 0.09, "isotope": "17O", "quadrupole_coupling_size_MHz": 5.91, "highest_NQR_line_MHz": 1.77}, "O14": {"Vzz_1e21_V_per_m2": 12.8, "asymmetry": 0.19, "isotope": "17O", "quadrupole_coupling_size_MHz": 7.95, "highest_NQR_line_MHz": 2.37}, "O15": {"Vzz_1e21_V_per_m2": 9.54, "asymmetry": 0.13, "isotope": "17O", "quadrupole_coupling_size_MHz": 5.9, "highest_NQR_line_MHz": 1.77}, "O16": {"Vzz_1e21_V_per_m2": 12.1, "asymmetry": 0.21, "isotope": "17O", "quadrupole_coupling_size_MHz": 7.5, "highest_NQR_line_MHz": 2.23}, "O17": {"Vzz_1e21_V_per_m2": 13.1, "asymmetry": 0.28, "isotope": "17O", "quadrupole_coupling_size_MHz": 8.08, "highest_NQR_line_MHz": 2.39}, "O18": {"Vzz_1e21_V_per_m2": 12.0, "asymmetry": 0.25, "isotope": "17O", "quadrupole_coupling_size_MHz": 7.46, "highest_NQR_line_MHz": 2.21}, "O19": {"Vzz_1e21_V_per_m2": 9.58, "asymmetry": 0.09, "isotope": "17O", "quadrupole_coupling_size_MHz": 5.93, "highest_NQR_line_MHz": 1.78}, "O20": {"Vzz_1e21_V_per_m2": 12.2, "asymmetry": 0.33, "isotope": "17O", "quadrupole_coupling_size_MHz": 7.55, "highest_NQR_line_MHz": 2.22}, "O21": {"Vzz_1e21_V_per_m2": 12.1, "asymmetry": 0.31, "isotope": "17O", "quadrupole_coupling_size_MHz": 7.52, "highest_NQR_line_MHz": 2.21}, "O22": {"Vzz_1e21_V_per_m2": 9.41, "asymmetry": 0.11, "isotope": "17O", "quadrupole_coupling_size_MHz": 5.82, "highest_NQR_line_MHz": 1.74}, "O23": {"Vzz_1e21_V_per_m2": 9.49, "asymmetry": 0.12, "isotope": "17O", "quadrupole_coupling_size_MHz": 5.87, "highest_NQR_line_MHz": 1.76}, "O24": {"Vzz_1e21_V_per_m2": 9.83, "asymmetry": 0.14, "isotope": "17O", "quadrupole_coupling_size_MHz": 6.09, "highest_NQR_line_MHz": 1.82}}}, "structure": {"cell": {"a": 8.419, "b": 8.425, "c": 8.858, "alpha": 61.61, "beta": 61.73, "gamma": 60.17}, "sites": [["Ir", "1a", 0, 0, 0], ["Ir", "1a", 0.496, 0.4962, 0.5128], ["Ta", "1a", 0.2155, 0.2123, 0.3587], ["Ta", "1a", 0.7098, 0.7076, 0.8758], ["P", "1a", 0.1148, 0.8123, 0.6957], ["P", "1a", 0.3146, 0.6114, 0.1933], ["P", "1a", 0.3784, 0.1136, 0.6955], ["P", "1a", 0.6116, 0.8832, 0.1934], ["P", "1a", 0.8145, 0.3767, 0.6947], ["P", "1a", 0.885, 0.3138, 0.1916], ["O", "1a", 0.0863, 0.2434, 0.2083], ["O", "1a", 0.1386, 0.8337, 0.8458], ["O", "1a", 0.155, 0.9752, 0.5192], ["O", "1a", 0.17, 0.8149, 0.1572], ["O", "1a", 0.1846, 0.1389, 0.8445], ["O", "1a", 0.2465, 0.4615, 0.212], ["O", "1a", 0.2479, 0.6146, 0.6799], ["O", "1a", 0.337, 0.5561, 0.3752], ["O", "1a", 0.3541, 0.1523, 0.5185], ["O", "1a", 0.4574, 0.2517, 0.6752], ["O", "1a", 0.4646, 0.0841, 0.2086], ["O", "1a", 0.5078, 0.5925, 0.0406], ["O", "1a", 0.5293, 0.9082, 0.7413], ["O", "1a", 0.5465, 0.7397, 0.3736], ["O", "1a", 0.5964, 0.8617, 0.0383], ["O", "1a", 0.616, 0.4565, 0.6755], ["O", "1a", 0.739, 0.3387, 0.3697], ["O", "1a", 0.8163, 0.8578, 0.1611], ["O", "1a", 0.8218, 0.5305, 0.7383], ["O", "1a", 0.8282, 0.1852, 0.8471], ["O", "1a", 0.8618, 0.1698, 0.1525], ["O", "1a", 0.8666, 0.5053, 0.0353], ["O", "1a", 0.9076, 0.8252, 0.7396], ["O", "1a", 0.9777, 0.3502, 0.5193]], "relaxed_in": "r²SCAN", "starting_structure": "a guess, made by putting other elements into another crystal's structure, and relaxing or resizing it with learned potentials"}, "ground_state": {"method": "r²SCAN", "program": "dft", "energy_above_hull_meV_per_atom": 6, "magnetic_order": "ferromagnetic", "kind_of_order_is_decided_in_this_method": false}, "notes_on_the_results": {"notes": ["By Löwdin's projections in the DFT code, Ir1's d orbitals hold 6.87 electrons, and dxy + dx²−y² − (dxz + dyz)/2 − dz² is +0.47, with z along the axis of Vzz; Ir2's d orbitals hold 6.84 electrons, and dxy + dx²−y² − (dxz + dyz)/2 − dz² is −0.53, with z along the axis of Vzz. These counts move charge from anions to cations, so they compare only between sites with like neighbours, and to about 0.03 electron. A positive imbalance makes Vzz more positive, but uneven p orbitals, which aren't counted, often outweigh it.", "The gradient at Ir1 and Ir2 is less sure than the known error says.", "The remaining notes are on the crystal's structure and ground state.", "The crystal's structure is within 0.1 Å of space group R3.", "The crystal's relaxation began in space group R3c with 34 atoms in the primitive cell, and didn't keep that symmetry.", "The magnetic order is undecided, since the lowest states are too close to rank with confidence.", "The gap depends on the order: in r²SCAN and on the same k-points, another state, with opposed spins and no net moment, has a gap that is 0.08 eV wider.", "Without a U, the gap in r²SCAN of a compound with moments on an open d shell can be several times too narrow.", "We don't give the band gap with spin–orbit coupling, which is in doubt."]}, "run_times": {"this_property": ["r²SCAN single point with electric field gradients (68 atoms, 64 k-points, spin-polarised): 14 min on 16 vCPUs (Intel Xeon).", "r²SCAN single point (68 atoms, 64 k-points, spin-polarised): 14 min on 16 vCPUs (AMD EPYC).", "Together these used 7.5 vCPU-hours."]}}